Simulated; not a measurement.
{"formula": "K2ReH9", "space_group": "P-62m", "property": "relaxed structure and ground state", "method": {"name": "PBEsol", "program": "dft", "in_general": "The crystal is relaxed with density functional theory in a plane-wave PAW code, using PBEsol, a GGA functional, with spin. DFT starts from a learned potential's guess (PET-MAD or PET-OMat) where that lies near the starting structure, and from the starting structure too where the guess goes far. A few collinear magnetic orders are tried wherever a moment survives, and the relaxation keeps the starting symmetry unless such an order lowers it. All this is at 0 K, for perfectly ordered crystals, without zero-point energy, spin–orbit coupling, a Hubbard U or long-range dispersion forces."}, "structure": {"cell": {"a": 9.444, "c": 5.487}, "sites": [["K", "3f", 0.408, 0, 0], ["K", "3g", 0.7371, 0, 0.5], ["Re", "1a", 0, 0, 0], ["Re", "2d", "1/3", "2/3", 0.5], ["H", "3f", 0.8222, 0, 0], ["H", "6i", 0.1281, 0, 0.2175], ["H", "6k", 0.1396, 0.511, 0.5], ["H", "12l", 0.224, 0.6938, 0.276]], "relaxed_in": "PBEsol", "starting_structure": "a measured one from the Crystallography Open Database", "before_relaxation": {"space_group": "P-62m", "cell": {"a": 9.599, "c": 5.549}, "sites": [["K", "3f", 0.4124, 0, 0], ["K", "3g", 0.7373, 0, 0.5], ["Re", "1a", 0, 0, 0], ["Re", "2d", "1/3", "2/3", 0.5], ["H", "3f", 0.825, 0, 0], ["H", "6i", 0.1288, 0, 0.2077], ["H", "6k", 0.1442, 0.5127, 0.5], ["H", "12l", 0.2238, 0.6916, 0.2805]]}}, "values": {"volume_Å3_per_atom": 11.77, "density_g_per_cm3": 3.21, "formation_energy_eV_per_atom": -0.32, "band_gap_eV": 5.1, "least_direct_gap_eV": 5.18, "magnetic_order": "none"}, "measured": ["Measured at an unlisted temperature: a = 9.599 Å and c = 5.549 Å (Bronger et al., Zeitschrift für anorganische und allgemeine Chemie 625, 1143, 1999; COD 1520899). The relaxed volume is 4.3% smaller. In the measured cell, the relaxed fractional coordinates put every atom within 0.06 Å of its measured place."], "notes_on_the_results": {"notes": ["Relaxed K₂ReH₉: space group P-62m, 36 atoms in the primitive cell, 11.77 Å³ per atom, 3.21 g/cm³", "Neighbours: K1 has 14 H at 2.89 to 2.99 Å. K2 has 10 H (8 at 2.65 and 2 at 2.86 Å). Re1 and Re2 have 9 H at 1.68 to 1.71 Å [ReH₉ tricapped trigonal prism]. H1 has 1 Re at 1.68 Å and 2 K at 2.86 Å. H2 and H4 have 1 Re at 1.70 to 1.71 Å and 3 K at 2.65 to 2.94 Å. H3 has 1 Re at 1.68 Å and 4 K (2 at 2.99, 1 at 3.02 and 1 at 3.09 Å). The shortest K–Re distance is 3.53 Å.", "Formation energy: −0.320 eV per atom, from bcc K (space group Im-3m), hcp Re (space group P6_3/mmc) and H₂ molecules.", "Magnetism: no moments survive from a start with parallel spins.", "Band gap (PBEsol): 5.10 eV, indirect, from H to K. The least direct gap is 5.18 eV, at H."]}, "run_times": {"this_calculation": ["The learned potential PET-MAD, first guess at the structure, which DFT may not use (36 atoms): 11 s on 4 vCPUs (AMD EPYC).", "PBEsol single point, 2 runs (36 atoms): 24 s (36 k-points, spin-polarised) and 25 s (112 k-points) on 4 vCPUs (AMD EPYC).", "PBEsol relaxation (36 atoms, 36 k-points, 5 steps): 35 s on 4 vCPUs (AMD EPYC).", "PBEsol single point with band energies, 2 runs (36 atoms, 45 k-points): 12 s (bands at 47 k-points) and 17 s (bands at 33 k-points) on 16 vCPUs.", "Together these used 14 vCPU-minutes."]}}